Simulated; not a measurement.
{"material": "CaGe on 3C-SiC(001)", "family": "contacts to silicon carbide", "design": {"semiconductor": "3C-SiC", "face": "(001)", "contact": "CaGe"}, "name": "CaGe on 3C-SiC(001)", "semiconductor": "3C-SiC", "semiconductor_face": "(001)", "contact": "CaGe", "contact_structure": "CrB type", "contact_space_group": "Cmcm", "spin": "none, so any magnetic order is left out", "terminating_element": null, "segregated_element": null, "method": "Periodic cells of alternating semiconductor and contact, each with two interfaces and its own orientation of the contact, which takes the strain. The learned potential PET-MAD chose each cell's endings and arrangement. Our DFT code then relaxed all but the semiconductor's middle in r²SCAN (PAW, 480 eV). A barrier joins r²SCAN's Fermi level to the bulk's HSE06 band edges through the electrostatic potential in that middle, with spin–orbit coupling in the valence edge. It and the interface energy are means of the cell's two interfaces. The interface energy is against the bulk semiconductor and the strained contact, whose strain energy is the learned potential's, at the chemical potentials given, which are in the middle of any range that is left free, and against the pure element for any added atoms. That with no reservoir has each cell at the potentials that favour it least, of those that the two crystals allow. A relaxation has settled once its forces are under 0.12 eV/Å and the next step promises under 0.03 eV, or once they are under 0.35 eV/Å and two steps have gained under 0.03 eV.", "check_against_measurements": {"summary": "This method failed its comparison with measurements on such contacts. Against 8 published barriers of cleanly laid or reacted contacts on bare 6H-SiC, it was 0.39 eV off (root mean square), and 0.18 eV too high on average. Seven more, on oxygen-covered 3C-SiC, were 0.71 eV too low. Over all 15, the difference between two contacts was 0.51 eV off, which is worse than the 0.41 eV of predicting none, and had the right sign in only 12 of 23 pairs that differ by 0.2 eV or more. Most compounds, and interface energies, are unchecked. The calculated gaps are 0.11 to 0.14 eV under the measured ones in Hara's thesis (Kyoto University). So these values are this method's, and aren't known to be a real contact's.", "properties": {}}, "notes": ["every interface is clean and at 0 K; the search lets the outer 3 to 4 Å of each crystal mix, which for a reactive metal can take up most or all of the contact, as that may be only 11 Å thick", "the search is short and can miss the lowest arrangement, and the barriers have no image lowering or band bending", "the k-mesh is shifted to leave out the zone's centre, so states at a band's very edge aren't sampled; a negative barrier means that the Fermi level lies in the band, and its size is rough", "VASP supplied the band edges' small steps from the k-mesh to the true extrema, and the spin–orbit shift"], "electron_barrier_eV": 0.57, "hole_barrier_eV": 1.65, "hse06_band_gap_eV": 2.22, "interface_energy_J_per_m2": 1.62, "interface_energy_with_no_reservoir_J_per_m2": 2.4, "values_are": "means over the cells", "cells_without_a_result": 0, "barrier_standard_error_eV": 0.19, "barrier_standard_error_is": "from the 0.27 eV by which such a contact's cells usually scatter", "chemical_potentials_against_the_elements_eV": {"Si": -0.36, "C": -0.36, "Ca": -0.76, "Ge": -0.76}, "cells": [{"contact_face": "(110)", "contact_strains_percent": [5.2, 2.5], "area_angstrom2": 75.8, "formula": "C80Ca24Ge18Si88", "electron_barrier_eV": 0.73, "hole_barrier_eV": 1.49, "interface_energy_J_per_m2": 1.69, "k_mesh": [4, 2, 1], "largest_force_eV_per_angstrom": 0.068, "relaxation_settled": true, "thickest_mixed_layer_angstrom": 0.0, "contact_atoms": 42, "contact_atoms_over_3.6_angstrom_from_the_semiconductors": 30, "structure_from_the_learned_potential": {"lattice_angstrom": [[6.157, 0.0, 0.0], [0.0, 12.314, 0.0], [1.985, -6.129, 38.851]], "species": ["Ge", "Ge", "Ge", "Ge", "Ge", "Ge", "Ca", "Ca", "Ca", "Ca", "Ca", "Ca", "Si", "Si", "Si", "Si", "Si", "Si", "Si", "Si", "C", "C", "C", "C", "C", "C", "C", "C", "Si", "Si", "Si", "Si", "Si", "Si", "Si", "Si", "C", "C", "C", "C", "C", "C", "C", "C", "Si", "Si", "Si", "Si", "Si", "Si", "Si", "Si", "C", "C", "C", "C", "C", "C", "C", "C", "Si", "Si", "Si", "Si", "Si", "Si", "Si", "Si", "C", "C", "C", "C", "C", "C", "C", "C", "Si", "Si", "Si", "Si", "Si", "Si", "Si", "Si", "C", "C", "C", "C", "C", "C", "C", "C", "Si", "Si", "Si", "Si", "Si", "Si", "Si", "Si", "C", "C", "C", "C", "C", "C", "C", "C", "Si", "Si", "Si", "Si", "Si", "Si", "Si", "Si", "C", "C", "C", "C", "C", "C", "C", "C", "Si", "Si", "Si", "Si", "Si", "Si", "Si", "Si", "C", "C", "C", "C", "C", "C", "C", "C", "Si", "Si", "Si", "Si", "Si", "Si", "Si", "Si", "C", "C", "C", "C", "C", "C", "C", "C", "Si", "Si", "Si", "Si", "Si", "Si", "Si", "Si", "C", "C", "C", "C", "C", "C", "C", "C", "Si", "Si", "Si", "Si", "Si", "Si", "Si", "Si", "Ca", "Ca", "Ca", "Ca", "Ca", "Ca", "Ge", "Ge", "Ge", "Ge", "Ge", "Ge", "Ca", "Ca", "Ca", "Ca", "Ca", "Ca", "Ge", "Ge", "Ge", "Ge", "Ge", "Ge", "Ca", "Ca", "Ca", "Ca", "Ca", "Ca"], "cartesian_positions_angstrom": [[1.652, 12.312, -15.041], [1.641, 4.11, -14.987], [1.641, 8.2, -14.99], [0.031, 1.998, -14.649], [0.034, 10.316, -14.65], [0.045, 6.156, -14.452], [3.038, 2.024, -13.147], [3.037, 10.278, -13.144], [2.946, 6.158, -12.782], [0.037, 3.722, -12.258], [0.036, 8.597, -12.258], [0.046, 0.001, -12.172], [4.322, 10.733, -10.381], [4.324, 1.592, -10.382], [1.832, 10.724, -10.373], [1.833, 1.599, -10.374], [4.291, 7.653, -10.289], [4.294, 4.672, -10.287], [1.854, 4.676, -10.264], [1.852, 7.648, -10.262], [4.604, 12.32, -9.332], [1.549, 0.005, -9.329], [4.602, 3.096, -9.258], [4.602, 9.23, -9.258], [1.554, 9.23, -9.244], [1.555, 3.095, -9.246], [4.6, 6.163, -9.185], [1.559, 6.162, -9.161], [6.156, 0.004, -8.249], [6.154, 9.232, -8.203], [6.155, 3.09, -8.204], [3.079, 0.004, -8.191], [6.153, 6.162, -8.161], [3.082, 9.232, -8.135], [3.082, 3.09, -8.136], [3.084, 6.161, -8.083], [6.156, 1.534, -7.127], [-0.002, 10.788, -7.127], [3.078, 10.791, -7.087], [6.155, 7.71, -7.084], [3.079, 1.531, -7.088], [6.155, 4.612, -7.084], [3.081, 4.609, -7.039], [3.081, 7.712, -7.039], [1.532, 1.534, -6.004], [1.532, 10.784, -6.004], [4.625, 10.785, -6.002], [4.625, 1.534, -6.003], [1.531, 4.612, -5.979], [1.532, 7.706, -5.978], [4.626, 7.707, -5.975], [4.627, 4.612, -5.976], [1.535, 0.002, -4.906], [1.534, 3.07, -4.901], [1.534, 6.158, -4.898], [1.534, 9.247, -4.901], [4.621, 0.003, -4.905], [4.622, 3.07, -4.9], [4.622, 6.159, -4.896], [4.622, 9.249, -4.9], [3.079, 9.236, -3.81], [3.079, 0.0, -3.81], [3.079, 3.079, -3.81], [3.079, 6.157, -3.81], [6.157, 9.236, -3.81], [6.157, 0.0, -3.81], [6.157, 3.079, -3.81], [0.0, 6.157, -3.81], [3.079, 10.775, -2.721], [3.079, 1.539, -2.721], [3.079, 4.618, -2.721], [3.079, 7.696, -2.721], [6.157, 10.775, -2.721], [6.157, 1.539, -2.721], [6.157, 4.618, -2.721], [0.0, 7.696, -2.721], [4.618, 7.696, -1.633], [4.618, 10.775, -1.633], [4.618, 1.539, -1.633], [4.618, 4.618, -1.633], [1.539, 7.696, -1.633], [1.539, 10.775, -1.633], [1.539, 1.539, -1.633], [1.539, 4.618, -1.633], [4.618, 9.236, -0.544], [4.618, 0.0, -0.544], [4.618, 3.079, -0.544], [4.618, 6.157, -0.544], [1.539, 9.236, -0.544], [1.539, 0.0, -0.544], [1.539, 3.079, -0.544], [1.539, 6.157, -0.544], [0.0, 6.157, 0.544], [0.0, 9.236, 0.544], [0.0, 0.0, 0.544], [0.0, 3.079, 0.544], [3.079, 6.157, 0.544], [3.079, 9.236, 0.544], [3.079, 0.0, 0.544], [3.079, 3.079, 0.544], [0.0, 7.696, 1.633], [0.0, 10.775, 1.633], [0.0, 1.539, 1.633], [0.0, 4.618, 1.633], [3.079, 7.696, 1.633], [3.079, 10.775, 1.633], [3.079, 1.539, 1.633], [3.079, 4.618, 1.633], [1.539, 4.618, 2.721], [1.539, 7.696, 2.721], [1.539, 10.775, 2.721], [1.539, 1.539, 2.721], [4.618, 4.618, 2.721], [4.618, 7.696, 2.721], [4.618, 10.775, 2.721], [4.618, 1.539, 2.721], [1.539, 6.157, 3.81], [1.539, 9.236, 3.81], [1.539, 0.0, 3.81], [1.539, 3.079, 3.81], [4.618, 6.157, 3.81], [4.618, 9.236, 3.81], [4.618, 0.0, 3.81], [4.618, 3.079, 3.81], [3.079, 3.076, 4.899], [3.079, 6.156, 4.904], [3.079, 9.234, 4.9], [3.079, -0.002, 4.903], [6.157, 3.073, 4.894], [6.157, 6.156, 4.899], [6.157, 9.237, 4.894], [0.0, -0.002, 4.899], [6.157, 4.607, 5.982], [0.0, 7.703, 5.983], [0.0, 1.538, 5.988], [6.156, 10.771, 5.989], [3.08, 4.611, 5.996], [3.078, 1.541, 5.994], [3.079, 7.699, 5.997], [3.079, 10.768, 5.995], [1.531, 4.604, 7.077], [4.628, 4.604, 7.078], [1.531, 7.703, 7.078], [4.627, 7.703, 7.079], [4.623, 1.539, 7.082], [1.535, 10.767, 7.081], [1.535, 1.539, 7.081], [4.622, 10.766, 7.084], [1.519, 6.153, 8.145], [4.638, 6.153, 8.148], [1.537, 12.31, 8.163], [4.619, -0.004, 8.165], [4.628, 3.07, 8.191], [1.53, 3.07, 8.189], [1.53, 9.236, 8.192], [4.628, 9.235, 8.196], [3.076, 6.153, 9.176], [3.077, 12.308, 9.24], [0.0, 12.308, 9.246], [0.002, 6.15, 9.265], [3.078, 3.063, 9.266], [3.077, 9.243, 9.271], [0.003, 3.079, 9.307], [0.003, 9.226, 9.309], [3.074, 4.627, 10.258], [3.073, 7.677, 10.261], [3.075, 1.524, 10.355], [3.074, 10.782, 10.358], [0.003, 1.524, 10.36], [0.002, 10.78, 10.364], [0.006, 7.68, 10.402], [0.007, 4.621, 10.405], [4.536, 7.388, 11.383], [4.531, 4.904, 11.387], [1.626, 7.394, 11.408], [1.632, 4.899, 11.413], [4.611, 1.297, 11.436], [4.609, 11.011, 11.443], [1.547, 1.294, 11.446], [1.546, 11.014, 11.453], [6.105, 8.695, 13.317], [6.112, 3.686, 13.35], [6.122, 0.028, 13.596], [3.164, 6.19, 13.891], [3.135, 2.263, 13.96], [3.13, 10.167, 14.018], [6.034, 6.189, 15.5], [5.955, 10.317, 15.774], [5.944, 2.058, 15.778], [4.408, 8.209, 16.055], [4.402, 4.171, 16.059], [4.286, 0.036, 16.095], [1.426, 4.152, 17.289], [1.427, 8.221, 17.289], [1.43, 0.034, 17.36], [4.775, 6.186, 18.404], [4.731, 10.29, 18.497], [4.728, 2.083, 18.5], [1.718, 6.187, 19.656], [1.714, 10.288, 19.706], [1.714, 2.086, 19.707], [0.144, 4.132, 20.221], [0.143, 8.242, 20.221], [0.144, 0.03, 20.269], [3.271, 4.13, 21.442], [3.271, 8.242, 21.442], [3.256, 0.028, 21.516], [0.425, 6.183, 22.546], [0.448, 10.307, 22.632], [0.449, 2.062, 22.632]]}, "structure_relaxed_in_r2scan": {"lattice_angstrom": [[6.157, 0.0, 0.0], [0.0, 12.314, 0.0], [2.048, -6.131, 38.908]], "species": ["Ge", "Ge", "Ge", "Ge", "Ge", "Ge", "Ca", "Ca", "Ca", "Ca", "Ca", "Ca", "Si", "Si", "Si", "Si", "Si", "Si", "Si", "Si", "C", "C", "C", "C", "C", "C", "C", "C", "Si", "Si", "Si", "Si", "Si", "Si", "Si", "Si", "C", "C", "C", "C", "C", "C", "C", "C", "Si", "Si", "Si", "Si", "Si", "Si", "Si", "Si", "C", "C", "C", "C", "C", "C", "C", "C", "Si", "Si", "Si", "Si", "Si", "Si", "Si", "Si", "C", "C", "C", "C", "C", "C", "C", "C", "Si", "Si", "Si", "Si", "Si", "Si", "Si", "Si", "C", "C", "C", "C", "C", "C", "C", "C", "Si", "Si", "Si", "Si", "Si", "Si", "Si", "Si", "C", "C", "C", "C", "C", "C", "C", "C", "Si", "Si", "Si", "Si", "Si", "Si", "Si", "Si", "C", "C", "C", "C", "C", "C", "C", "C", "Si", "Si", "Si", "Si", "Si", "Si", "Si", "Si", "C", "C", "C", "C", "C", "C", "C", "C", "Si", "Si", "Si", "Si", "Si", "Si", "Si", "Si", "C", "C", "C", "C", "C", "C", "C", "C", "Si", "Si", "Si", "Si", "Si", "Si", "Si", "Si", "C", "C", "C", "C", "C", "C", "C", "C", "Si", "Si", "Si", "Si", "Si", "Si", "Si", "Si", "Ca", "Ca", "Ca", "Ca", "Ca", "Ca", "Ge", "Ge", "Ge", "Ge", "Ge", "Ge", "Ca", "Ca", "Ca", "Ca", "Ca", "Ca", "Ge", "Ge", "Ge", "Ge", "Ge", "Ge", "Ca", "Ca", "Ca", "Ca", "Ca", "Ca"], "cartesian_positions_angstrom": [[1.664, 12.313, -15.08], [1.626, 4.111, -15.015], [1.626, 8.2, -15.017], [0.079, 1.995, -14.657], [0.079, 10.316, -14.658], [0.072, 6.156, -14.453], [3.022, 2.053, -13.081], [3.021, 10.256, -13.08], [2.902, 6.156, -12.692], [0.011, 3.565, -12.151], [0.01, 8.739, -12.16], [0.049, -0.002, -12.167], [4.347, 10.734, -10.384], [4.348, 1.581, -10.384], [1.808, 10.725, -10.371], [1.808, 1.59, -10.371], [4.286, 7.652, -10.303], [4.287, 4.666, -10.303], [1.832, 4.665, -10.288], [1.832, 7.652, -10.287], [4.602, 12.315, -9.328], [1.552, 0.0, -9.326], [4.602, 3.091, -9.268], [4.601, 9.225, -9.266], [1.558, 9.227, -9.248], [1.558, 3.09, -9.25], [4.601, 6.159, -9.205], [1.559, 6.158, -9.183], [6.155, 0.001, -8.242], [6.155, 9.231, -8.204], [6.155, 3.085, -8.205], [3.079, 0.001, -8.188], [6.154, 6.158, -8.176], [3.081, 9.231, -8.139], [3.081, 3.085, -8.14], [3.081, 6.158, -8.096], [6.156, 1.533, -7.121], [-0.002, 10.783, -7.121], [3.081, 10.786, -7.081], [6.156, 7.703, -7.087], [3.08, 1.53, -7.081], [6.156, 4.612, -7.088], [3.082, 4.609, -7.039], [3.082, 7.707, -7.039], [1.531, 1.534, -6.003], [1.531, 10.782, -6.003], [4.627, 10.782, -6.001], [4.627, 1.533, -6.001], [1.529, 4.612, -5.983], [1.529, 7.703, -5.982], [4.629, 7.703, -5.979], [4.629, 4.612, -5.98], [1.535, 0.0, -4.905], [1.535, 3.071, -4.902], [1.535, 6.158, -4.898], [1.535, 9.244, -4.901], [4.622, 0.0, -4.903], [4.623, 3.071, -4.9], [4.622, 6.157, -4.896], [4.623, 9.244, -4.9], [3.079, 9.236, -3.81], [3.079, 0.0, -3.81], [3.079, 3.079, -3.81], [3.079, 6.157, -3.81], [6.157, 9.236, -3.81], [6.157, 0.0, -3.81], [6.157, 3.079, -3.81], [0.0, 6.157, -3.81], [3.079, 10.775, -2.721], [3.079, 1.539, -2.721], [3.079, 4.618, -2.721], [3.079, 7.696, -2.721], [6.157, 10.775, -2.721], [6.157, 1.539, -2.721], [6.157, 4.618, -2.721], [0.0, 7.696, -2.721], [4.618, 7.696, -1.633], [4.618, 10.775, -1.633], [4.618, 1.539, -1.633], [4.618, 4.618, -1.633], [1.539, 7.696, -1.633], [1.539, 10.775, -1.633], [1.539, 1.539, -1.633], [1.539, 4.618, -1.633], [4.618, 9.236, -0.544], [4.618, 0.0, -0.544], [4.618, 3.079, -0.544], [4.618, 6.157, -0.544], [1.539, 9.236, -0.544], [1.539, 0.0, -0.544], [1.539, 3.079, -0.544], [1.539, 6.157, -0.544], [0.0, 6.157, 0.544], [0.0, 9.236, 0.544], [0.0, 0.0, 0.544], [0.0, 3.079, 0.544], [3.079, 6.157, 0.544], [3.079, 9.236, 0.544], [3.079, 0.0, 0.544], [3.079, 3.079, 0.544], [0.0, 7.696, 1.633], [0.0, 10.775, 1.633], [0.0, 1.539, 1.633], [0.0, 4.618, 1.633], [3.079, 7.696, 1.633], [3.079, 10.775, 1.633], [3.079, 1.539, 1.633], [3.079, 4.618, 1.633], [1.539, 4.618, 2.721], [1.539, 7.696, 2.721], [1.539, 10.775, 2.721], [1.539, 1.539, 2.721], [4.618, 4.618, 2.721], [4.618, 7.696, 2.721], [4.618, 10.775, 2.721], [4.618, 1.539, 2.721], [1.539, 6.157, 3.81], [1.539, 9.236, 3.81], [1.539, 0.0, 3.81], [1.539, 3.079, 3.81], [4.618, 6.157, 3.81], [4.618, 9.236, 3.81], [4.618, 0.0, 3.81], [4.618, 3.079, 3.81], [3.079, 3.078, 4.9], [3.079, 6.157, 4.905], [3.079, 9.236, 4.9], [3.079, 0.0, 4.904], [6.157, 3.076, 4.894], [6.157, 6.157, 4.899], [6.157, 9.239, 4.894], [-0.0, 0.0, 4.9], [6.157, 4.609, 5.982], [-0.001, 7.706, 5.982], [-0.0, 1.541, 5.988], [6.157, 10.774, 5.988], [3.079, 4.614, 5.997], [3.079, 1.545, 5.996], [3.079, 7.701, 5.997], [3.079, 10.77, 5.995], [1.529, 4.609, 7.078], [4.628, 4.609, 7.08], [1.529, 7.707, 7.078], [4.628, 7.708, 7.08], [4.623, 1.545, 7.084], [1.535, 10.771, 7.082], [1.535, 1.545, 7.082], [4.623, 10.771, 7.084], [1.514, 6.158, 8.144], [4.642, 6.158, 8.147], [1.538, 12.315, 8.16], [4.619, 0.001, 8.162], [4.627, 3.077, 8.192], [1.53, 3.077, 8.187], [1.53, 9.24, 8.187], [4.627, 9.24, 8.192], [3.076, 6.159, 9.167], [3.077, 12.316, 9.244], [0.002, 12.315, 9.246], [0.001, 6.159, 9.282], [3.076, 3.07, 9.268], [3.076, 9.249, 9.267], [0.003, 3.085, 9.306], [0.003, 9.234, 9.306], [3.075, 4.641, 10.257], [3.075, 7.677, 10.254], [3.076, 1.529, 10.354], [3.075, 10.79, 10.356], [0.004, 1.528, 10.359], [0.002, 10.791, 10.362], [0.003, 7.692, 10.419], [0.003, 4.628, 10.42], [4.524, 7.446, 11.398], [4.524, 4.879, 11.399], [1.635, 7.437, 11.417], [1.635, 4.889, 11.418], [4.615, 1.355, 11.44], [4.613, 10.971, 11.443], [1.542, 1.338, 11.46], [1.542, 10.984, 11.462], [6.123, 8.688, 13.309], [6.125, 3.65, 13.315], [6.1, 0.013, 13.578], [3.181, 6.167, 13.838], [3.141, 2.234, 13.918], [3.138, 10.104, 13.928], [5.978, 6.174, 15.496], [5.878, 10.307, 15.771], [5.875, 2.042, 15.773], [4.378, 8.196, 16.087], [4.374, 4.154, 16.088], [4.253, 0.018, 16.142], [1.401, 4.136, 17.262], [1.402, 8.219, 17.264], [1.385, 0.022, 17.346], [4.78, 6.179, 18.414], [4.718, 10.279, 18.52], [4.718, 2.079, 18.522], [1.706, 6.182, 19.651], [1.694, 10.281, 19.697], [1.695, 2.081, 19.696], [0.183, 4.129, 20.272], [0.183, 8.233, 20.272], [0.18, 0.023, 20.316], [3.304, 4.125, 21.466], [3.305, 8.238, 21.467], [3.277, 0.024, 21.549], [0.491, 6.182, 22.615], [0.512, 10.308, 22.717], [0.511, 2.056, 22.715]]}}, {"contact_face": "(021)", "contact_strains_percent": [-2.8, -4.5], "area_angstrom2": 56.9, "formula": "C54Ca20Ge16Si61", "electron_barrier_eV": 0.41, "hole_barrier_eV": 1.82, "interface_energy_J_per_m2": 1.56, "rough_electron_barriers_at_the_semiconductors_upper_and_lower_faces_from_the_field_in_its_middle_eV": [0.06, 0.76], "k_mesh": [4, 4, 1], "largest_force_eV_per_angstrom": 0.1, "relaxation_settled": true, "thickest_mixed_layer_angstrom": 0.0, "contact_atoms": 36, "contact_atoms_over_3.6_angstrom_from_the_semiconductors": 27, "structure_from_the_learned_potential": {"lattice_angstrom": [[3.079, 6.157, 0.0], [-6.157, 6.157, 0.0], [-2.138, -2.087, 37.747]], "species": ["Ca", "Ca", "Ge", "Ge", "Ge", "Ge", "Ca", "Ca", "Ca", "Ca", "Si", "Si", "Si", "Si", "Si", "Si", "C", "C", "C", "C", "C", "C", "Si", "Si", "Si", "Si", "Si", "Si", "C", "C", "C", "C", "C", "C", "Si", "Si", "Si", "Si", "Si", "Si", "C", "C", "C", "C", "C", "C", "Si", "Si", "Si", "Si", "Si", "Si", "C", "C", "C", "C", "C", "C", "Si", "Si", "Si", "Si", "Si", "Si", "C", "C", "C", "C", "C", "C", "Si", "Si", "Si", "Si", "Si", "Si", "C", "C", "C", "C", "C", "C", "Si", "Si", "Si", "Si", "Si", "Si", "C", "C", "C", "C", "C", "C", "Si", "Si", "Si", "Si", "Si", "Si", "C", "C", "C", "C", "C", "C", "Si", "Si", "Si", "Si", "Si", "Si", "C", "C", "C", "C", "C", "C", "Si", "Si", "Si", "Si", "Si", "Si", "Si", "Ca", "Ca", "Ca", "Ca", "Ge", "Ge", "Ge", "Ge", "Ca", "Ca", "Ca", "Ca", "Ge", "Ge", "Ge", "Ge", "Ca", "Ca", "Ca", "Ca", "Ge", "Ge", "Ge", "Ge", "Ca", "Ca"], "cartesian_positions_angstrom": [[-1.632, 7.573, -16.059], [1.445, 4.496, -16.057], [-4.423, 7.871, -14.814], [-1.344, 4.792, -14.814], [-3.035, 3.08, -14.198], [-6.114, 6.159, -14.196], [-2.696, 9.557, -12.754], [0.383, 6.478, -12.754], [-3.354, 5.89, -12.594], [-0.276, 2.812, -12.594], [1.739, 4.602, -10.388], [-1.34, 7.681, -10.388], [-1.594, 4.647, -10.38], [-4.673, 7.725, -10.381], [-1.689, 10.78, -10.311], [1.39, 7.702, -10.311], [-1.547, 3.116, -9.262], [-4.627, 6.195, -9.262], [-4.614, 9.235, -9.259], [-1.535, 6.157, -9.258], [-1.536, 9.22, -9.257], [1.544, 6.142, -9.257], [-0.0, 3.091, -8.179], [-3.08, 6.169, -8.18], [-3.074, 9.219, -8.168], [0.006, 6.141, -8.169], [-0.005, 0.016, -8.166], [-3.084, 3.094, -8.166], [-3.075, 10.775, -7.091], [0.003, 7.697, -7.092], [-0.004, 1.554, -7.085], [-3.082, 4.632, -7.085], [-0.002, 4.615, -7.077], [-3.08, 7.693, -7.078], [1.542, 4.617, -5.992], [-1.542, 1.542, -5.991], [-1.541, 10.779, -5.991], [-1.542, 4.62, -5.989], [-1.537, 7.696, -5.992], [-4.62, 7.699, -5.99], [-1.542, 3.08, -4.9], [-1.539, 6.159, -4.9], [-1.539, 9.237, -4.903], [-4.62, 6.16, -4.9], [1.54, 3.08, -4.9], [1.54, 6.158, -4.903], [3.079, 6.157, -3.81], [0.0, 3.079, -3.81], [0.0, 6.157, -3.81], [0.0, 9.236, -3.81], [-3.079, 6.157, -3.81], [-3.079, 9.236, -3.81], [0.0, 1.539, -2.721], [0.0, 4.618, -2.721], [0.0, 7.696, -2.721], [-3.079, 4.618, -2.721], [-3.079, 7.696, -2.721], [-3.079, 10.775, -2.721], [-1.539, 10.775, -1.633], [-4.618, 7.696, -1.633], [1.539, 4.618, -1.633], [1.539, 7.696, -1.633], [-1.539, 4.618, -1.633], [-1.539, 7.696, -1.633], [-4.618, 6.157, -0.544], [1.539, 3.079, -0.544], [1.539, 6.157, -0.544], [-1.539, 3.079, -0.544], [-1.539, 6.157, -0.544], [-1.539, 9.236, -0.544], [0.0, 9.236, 0.544], [-3.079, 6.157, 0.544], [-3.079, 9.236, 0.544], [3.079, 6.157, 0.544], [0.0, 3.079, 0.544], [0.0, 6.157, 0.544], [-3.079, 4.618, 1.633], [-3.079, 7.696, 1.633], [-3.079, 10.775, 1.633], [0.0, 1.539, 1.633], [0.0, 4.618, 1.633], [0.0, 7.696, 1.633], [1.539, 7.696, 2.721], [-1.539, 4.618, 2.721], [-1.539, 7.696, 2.721], [-1.539, 10.775, 2.721], [-4.618, 7.696, 2.721], [1.539, 4.618, 2.721], [-1.539, 3.079, 3.81], [-1.539, 6.157, 3.81], [-1.539, 9.236, 3.81], [-4.618, 6.157, 3.81], [1.539, 3.079, 3.81], [1.539, 6.157, 3.81], [3.084, 6.149, 4.898], [0.001, 3.064, 4.887], [-0.001, 6.168, 4.888], [-0.006, 9.24, 4.9], [-3.083, 6.167, 4.903], [-3.073, 9.22, 4.902], [-0.003, 4.616, 5.942], [-3.064, 10.755, 5.988], [-3.091, 4.633, 5.994], [0.016, 1.526, 6.0], [-0.015, 7.706, 6.002], [-3.078, 7.692, 6.032], [1.526, 4.58, 7.012], [-1.526, 4.646, 7.023], [-1.537, 1.538, 7.057], [-1.541, 10.771, 7.1], [-4.619, 7.679, 7.129], [-1.538, 7.704, 7.129], [1.527, 6.109, 8.061], [-1.522, 3.121, 8.079], [1.518, 3.073, 8.183], [-1.522, 6.157, 8.201], [-1.54, 9.237, 8.245], [-4.618, 6.146, 8.253], [-3.164, 12.008, 9.194], [-3.0, 3.362, 9.2], [0.059, 5.911, 9.23], [-0.048, 3.308, 9.251], [-3.137, 9.455, 9.331], [-3.028, 5.919, 9.351], [1.49, 7.655, 10.525], [-1.397, 8.025, 11.451], [-4.861, 7.27, 11.52], [1.802, 4.749, 11.688], [-1.981, 4.381, 11.78], [-1.526, 1.55, 12.942], [-1.579, 10.759, 13.037], [-0.213, 5.977, 13.65], [-3.282, 9.013, 13.714], [0.138, 3.223, 14.908], [-2.974, 6.281, 14.921], [-0.491, 8.79, 15.0], [2.624, 5.688, 15.025], [-0.124, 6.055, 16.278], [-3.23, 9.094, 16.302], [-1.863, 4.298, 16.965], [-4.962, 7.373, 16.994], [-1.527, 1.574, 18.243], [-4.602, 4.644, 18.242], [-2.124, 7.128, 18.35], [0.957, 4.056, 18.35], [-1.78, 4.393, 19.559], [-4.866, 7.471, 19.57], [-0.422, 8.831, 20.304], [2.655, 5.752, 20.307], [-0.114, 6.06, 21.564], [-3.193, 9.138, 21.565]]}, "structure_relaxed_in_r2scan": {"lattice_angstrom": [[3.079, 6.157, 0.0], [-6.157, 6.157, 0.0], [-2.132, -2.102, 37.71]], "species": ["Ca", "Ca", "Ge", "Ge", "Ge", "Ge", "Ca", "Ca", "Ca", "Ca", "Si", "Si", "Si", "Si", "Si", "Si", "C", "C", "C", "C", "C", "C", "Si", "Si", "Si", "Si", "Si", "Si", "C", "C", "C", "C", "C", "C", "Si", "Si", "Si", "Si", "Si", "Si", "C", "C", "C", "C", "C", "C", "Si", "Si", "Si", "Si", "Si", "Si", "C", "C", "C", "C", "C", "C", "Si", "Si", "Si", "Si", "Si", "Si", "C", "C", "C", "C", "C", "C", "Si", "Si", "Si", "Si", "Si", "Si", "C", "C", "C", "C", "C", "C", "Si", "Si", "Si", "Si", "Si", "Si", "C", "C", "C", "C", "C", "C", "Si", "Si", "Si", "Si", "Si", "Si", "C", "C", "C", "C", "C", "C", "Si", "Si", "Si", "Si", "Si", "Si", "C", "C", "C", "C", "C", "C", "Si", "Si", "Si", "Si", "Si", "Si", "Si", "Ca", "Ca", "Ca", "Ca", "Ge", "Ge", "Ge", "Ge", "Ca", "Ca", "Ca", "Ca", "Ge", "Ge", "Ge", "Ge", "Ca", "Ca", "Ca", "Ca", "Ge", "Ge", "Ge", "Ge", "Ca", "Ca"], "cartesian_positions_angstrom": [[-1.643, 7.571, -16.059], [1.434, 4.494, -16.055], [-4.432, 7.86, -14.82], [-1.352, 4.784, -14.821], [-3.036, 3.051, -14.201], [-6.116, 6.128, -14.199], [-2.702, 9.543, -12.737], [0.377, 6.464, -12.735], [-3.334, 5.897, -12.614], [-0.254, 2.817, -12.616], [1.798, 4.602, -10.378], [-1.28, 7.68, -10.378], [-1.638, 4.642, -10.385], [-4.718, 7.721, -10.384], [-1.682, 10.777, -10.286], [1.398, 7.699, -10.286], [-1.552, 3.121, -9.251], [-4.63, 6.2, -9.251], [-4.614, 9.229, -9.261], [-1.535, 6.15, -9.262], [-1.53, 9.21, -9.239], [1.548, 6.132, -9.239], [-0.0, 3.096, -8.175], [-3.079, 6.175, -8.175], [-3.072, 9.208, -8.17], [0.006, 6.13, -8.17], [-0.005, 0.014, -8.157], [-3.084, 3.092, -8.157], [-3.074, 10.768, -7.085], [0.005, 7.69, -7.085], [-0.005, 1.554, -7.074], [-3.083, 4.633, -7.075], [-0.001, 4.613, -7.064], [-3.08, 7.691, -7.063], [1.543, 4.616, -5.991], [-1.541, 1.542, -5.989], [-1.541, 10.777, -5.99], [-1.542, 4.62, -5.987], [-1.535, 7.695, -5.991], [-4.621, 7.698, -5.986], [-1.543, 3.08, -4.895], [-1.538, 6.158, -4.894], [-1.538, 9.236, -4.898], [-4.622, 6.158, -4.895], [1.541, 3.08, -4.894], [1.541, 6.157, -4.898], [3.079, 6.157, -3.81], [0.0, 3.079, -3.81], [0.0, 6.157, -3.81], [0.0, 9.236, -3.81], [-3.079, 6.157, -3.81], [-3.079, 9.236, -3.81], [0.0, 1.539, -2.721], [0.0, 4.618, -2.721], [0.0, 7.696, -2.721], [-3.079, 4.618, -2.721], [-3.079, 7.696, -2.721], [-3.079, 10.775, -2.721], [-1.539, 10.775, -1.633], [-4.618, 7.696, -1.633], [1.539, 4.618, -1.633], [1.539, 7.696, -1.633], [-1.539, 4.618, -1.633], [-1.539, 7.696, -1.633], [-4.618, 6.157, -0.544], [1.539, 3.079, -0.544], [1.539, 6.157, -0.544], [-1.539, 3.079, -0.544], [-1.539, 6.157, -0.544], [-1.539, 9.236, -0.544], [0.0, 9.236, 0.544], [-3.079, 6.157, 0.544], [-3.079, 9.236, 0.544], [3.079, 6.157, 0.544], [0.0, 3.079, 0.544], [0.0, 6.157, 0.544], [-3.079, 4.618, 1.633], [-3.079, 7.696, 1.633], [-3.079, 10.775, 1.633], [0.0, 1.539, 1.633], [0.0, 4.618, 1.633], [0.0, 7.696, 1.633], [1.539, 7.696, 2.721], [-1.539, 4.618, 2.721], [-1.539, 7.696, 2.721], [-1.539, 10.775, 2.721], [-4.618, 7.696, 2.721], [1.539, 4.618, 2.721], [-1.539, 3.079, 3.81], [-1.539, 6.157, 3.81], [-1.539, 9.236, 3.81], [-4.618, 6.157, 3.81], [1.539, 3.079, 3.81], [1.539, 6.157, 3.81], [3.083, 6.154, 4.899], [0.0, 3.066, 4.889], [-0.001, 6.17, 4.889], [-0.005, 9.24, 4.9], [-3.083, 6.17, 4.903], [-3.074, 9.222, 4.903], [-0.003, 4.618, 5.94], [-3.067, 10.76, 5.983], [-3.091, 4.633, 5.986], [0.011, 1.528, 6.001], [-0.012, 7.707, 6.001], [-3.08, 7.695, 6.027], [1.525, 4.589, 7.015], [-1.528, 4.644, 7.022], [-1.539, 1.54, 7.066], [-1.54, 10.774, 7.097], [-4.622, 7.686, 7.131], [-1.538, 7.706, 7.129], [1.527, 6.116, 8.08], [-1.528, 3.119, 8.093], [1.512, 3.085, 8.178], [-1.518, 6.152, 8.186], [-1.55, 9.244, 8.232], [-4.611, 6.147, 8.242], [-3.149, 12.015, 9.208], [-3.02, 3.371, 9.213], [0.043, 5.92, 9.242], [-0.041, 3.306, 9.257], [-3.142, 9.443, 9.336], [-3.021, 5.935, 9.348], [1.518, 7.663, 10.568], [-1.368, 8.016, 11.467], [-4.844, 7.313, 11.519], [1.819, 4.793, 11.672], [-1.959, 4.382, 11.756], [-1.54, 1.572, 12.986], [-1.56, 10.801, 12.982], [-0.192, 5.967, 13.655], [-3.255, 9.038, 13.695], [0.152, 3.218, 14.901], [-2.958, 6.292, 14.915], [-0.488, 8.801, 14.975], [2.626, 5.693, 15.008], [-0.145, 6.055, 16.266], [-3.241, 9.11, 16.281], [-1.849, 4.283, 16.952], [-4.94, 7.357, 16.975], [-1.52, 1.562, 18.232], [-4.594, 4.632, 18.23], [-2.138, 7.114, 18.338], [0.943, 4.041, 18.338], [-1.792, 4.376, 19.532], [-4.879, 7.456, 19.541], [-0.427, 8.814, 20.311], [2.651, 5.734, 20.313], [-0.119, 6.019, 21.552], [-3.198, 9.098, 21.554]]}}], "notes_on_the_results": {"notes": ["the search could add or remove atoms at the chemical potentials given, as if from a reservoir, and the interface energy includes what that gained; had the two crystals been their only source, with pure elements left over, the same cells would give 2.40 J/m², or less if those elements reacted in turn"]}, "run_times": ["structure search with the learned potential PET-MAD, 3 runs (151 to 210 atoms): 667 to 1,201 s each on 16 vCPUs (AMD EPYC).", "r²SCAN relaxation in our DFT code, 2 runs (151 to 210 atoms): 185 to 264 s each on 16 vCPUs (Intel Xeon).", "r²SCAN single point in our DFT code (210 atoms): 301 s on 16 vCPUs (AMD EPYC).", "r²SCAN single point in our DFT code (151 atoms): 101 s on 16 vCPUs (AMD EPYC)."]}